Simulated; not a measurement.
{"formula": "Cu6FeTiSe8", "space_group": "P-42m", "property": "electric field gradients and quadrupole couplings", "method": {"name": "r²SCAN", "program": "dft", "known_error": "In our tests on 74 crystals, none a known magnet or with a U, 83 quadrupole couplings lay typically 10% from the measured ones, but small ones can be far off, and in four salts with nearly degenerate d orbitals Fe's Mössbauer splittings were mostly 1.6 to 3 times too large."}, "notes": ["The gradients are for atoms at rest. Vzz is the tensor's principal value of largest size. A coupling is the size of eQVzz/h, for the isotope's tabulated quadrupole moment Q (Stone, IAEA, INDC(NDS)-0833, 2021). A site's number counts its element's sites in the structure's order.", "The gradients are those of the magnetic state, whose order, uneven filling of the orbitals or slight distortion can give a site a gradient or an asymmetry that the structure's symmetry forbids. Where it makes a site's atoms differ, the largest is given. An NQR line leaves out the hyperfine field of that order, which would split it.", "The remaining notes are on the crystal's structure and ground state.", "Without a U, r²SCAN can turn an insulating sulfide or selenide with moments into a metal, as r²SCAN did GaV₄S₈ in our tests, though most such metals had no gap in HSE06 either.", "r²SCAN can give a metal moments that are too large, or that the real one lacks, and can choose the wrong order."], "caution": "Some of these results are doubtful; see the notes after them.", "values": {"sites": {"Cu1": {"Vzz_1e21_V_per_m2": -1.09, "asymmetry": 0.7, "Vzz_axis": "at right angles to c", "isotope": "63Cu", "quadrupole_coupling_size_MHz": 5.8, "highest_NQR_line_MHz": 3.13}, "Cu2": {"Vzz_1e21_V_per_m2": -0.9, "asymmetry": 0.59, "Vzz_axis": "at right angles to c", "isotope": "63Cu", "quadrupole_coupling_size_MHz": 4.8, "highest_NQR_line_MHz": 2.54}, "Cu3": {"Vzz_1e21_V_per_m2": 3.47, "asymmetry": 0.42, "Vzz_axis": "at right angles to c", "isotope": "63Cu", "quadrupole_coupling_size_MHz": 18.4, "highest_NQR_line_MHz": 9.5}, "Fe": {"Vzz_1e21_V_per_m2": -0.54, "asymmetry": 0.0}, "Ti": {"Vzz_1e21_V_per_m2": 0.11, "asymmetry": 0.0, "isotope": "49Ti", "quadrupole_coupling_size_MHz": 0.659, "highest_NQR_line_MHz": 0.141}, "Se1": {"Vzz_1e21_V_per_m2": 4.73, "asymmetry": 0.3}, "Se2": {"Vzz_1e21_V_per_m2": -12.4, "asymmetry": 0.07}}}, "structure": {"cell": {"a": 5.602, "c": 11.108}, "sites": [["Cu", "2e", 0.5, 0, 0], ["Cu", "2f", 0.5, 0, 0.5], ["Cu", "2g", 0, 0, 0.2467], ["Fe", "1a", 0, 0, 0], ["Ti", "1c", 0, 0, 0.5], ["Se", "4n", 0.2451, 0.2451, 0.1207], ["Se", "4n", 0.2487, 0.2487, 0.626]], "relaxed_in": "r²SCAN", "starting_structure": "a calculated one, made by putting other elements into a structure from the Materials Project or the Crystallography Open Database and relaxing it with the learned potential PET-OMat"}, "ground_state": {"method": "r²SCAN", "program": "dft", "energy_above_hull_meV_per_atom": 0, "magnetic_order": "ferromagnetic"}, "notes_on_the_results": {"notes": ["By Löwdin's projections, Cu1's d orbitals hold 9.67 electrons, and dxy + dx²−y² − (dxz + dyz)/2 − dz² is +0.01, with z along the axis of Vzz; Cu2's d orbitals hold 9.72 electrons, and dxy + dx²−y² − (dxz + dyz)/2 − dz² is +0.04, with z along the axis of Vzz; Cu3's d orbitals hold 9.69 electrons, and dxy + dx²−y² − (dxz + dyz)/2 − dz² is +0.05, with z along the axis of Vzz. These counts move charge from anions to cations, so they compare only between sites with like neighbours, and to about 0.03 electron. A positive imbalance makes Vzz more positive, but uneven p orbitals, which aren't counted, often outweigh it.", "At Fe, Ti, Se1 and Se2, a coarser mesh of k-points may change the gradient by up to a quarter, or by 0.04 × 10²¹ V/m² where it is small."]}, "run_times": {"this_property": ["r²SCAN single point with electric field gradients, 2 runs (16 atoms, spin-polarised): 2.3 min (294 k-points) and 2.7 min (512 k-points) on 16 vCPUs (AMD EPYC).", "r²SCAN single point (16 atoms, 576 k-points, spin-polarised): 3.9 min on 16 vCPUs (AMD EPYC).", "Together these used 2.4 vCPU-hours."]}}